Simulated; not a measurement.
{"formula": "Sr4PaNp3N8", "space_group": "R-3m", "property": "orbital make-up of the electronic states", "method": {"name": "r²SCAN, with Löwdin's projections of the states", "program": "our DFT code", "known_error": "In our tests on 61 crystals, our DFT code and VASP agreed within 0.05 eV on a centre and 1 point on a share nine times in ten, but another choice of orbitals often changes a share by 10 to 60% of itself, and typically moves a centre by 0.1 eV, or by 0.3 for an early metal's d and 0.7 for a metal's p."}, "notes": ["Our DFT code projects the states on free atoms' orbitals, made orthogonal by Löwdin's method, and our own script averages over energy, so counts and shares are approximate.", "A shell's centre is the mean energy of the middle 80% of its filled states, over all its element's atoms, and its marks are the means around their 10% and 90% points. Its count includes its share of the bonds, so a formally empty shell has one too.", "What a shell has below the lowest energy that is counted, as in the 2s bands of N, O and F, is left out, so its count can be short.", "Energies are from the Fermi level, and states are counted down to −12 eV. A shell may have gaps between its marks, so its centre is a mean and needn't be a level. Weight in a distant band can pull a mark far out, and the centre too.", "In reality the 5f states of Pa and Np are much changed by spin–orbit coupling and by correlation, which are left out, so their figures are only a rough guide.", "Densities of states are of both spins, and are converged to about 5%, except beside narrow peaks and in dips. Those at the Fermi level are averaged over about 0.1 eV, so beside a steep edge they take in its tail.", "The rest of the states lies in shells that aren't named, such as most elements' outer s, or in no orbital, as between the atoms. Most metals' empty p shells aren't projected on, so their neighbours' counts and shares take in part of that weight.", "The empty d shell of Sr is projected on for the shares, and not for the counts.", "The d shells of Sr, Pa and Np are wide enough to take in part of the neighbours' states, so their weight in the filled states and at the Fermi level can be too high.", "The remaining notes are on the crystal's structure and ground state.", "Few compounds of Pa have been made, so a missing competing phase is likelier than usual.", "A partly filled 5f shell has several states in r²SCAN, and a calculation can end in one that is up to 0.1 eV per atom above the lowest, with another gap and another ranking of the magnetic orders. In our tests, r²SCAN's volumes for metals with moments on uranium, plutonium or americium ran from 6% too small to 15% too large.", "The ground state's moments on neptunium are the spins alone, without the orbital moments that spin–orbit coupling brings. The real moments on neptunium, and their order, may be quite different, and in many such metals they vanish.", "DFT can miss strong correlation in the 5f bands of protactinium and neptunium, so the real states at the Fermi level may be quite different.", "r²SCAN can give a metal moments that are too large, or that the real one lacks, and can choose the wrong order."], "values": {"filled_shells": {"Pa 6d": {"electrons_per_atom": 2.0, "centre_eV": -3.47, "lower_mark_eV": -4.5, "upper_mark_eV": -1.8}, "Pa 5f": {"electrons_per_atom": 1.5, "centre_eV": -2.36, "lower_mark_eV": -3.6, "upper_mark_eV": -0.5}, "Np 6d": {"electrons_per_atom": 1.7, "centre_eV": -3.26, "lower_mark_eV": -4.4, "upper_mark_eV": -1.6}, "Np 5f": {"electrons_per_atom": 3.9, "centre_eV": -1.04, "lower_mark_eV": -2.9, "upper_mark_eV": -0.3}, "N 2p": {"electrons_per_atom": 4.1, "centre_eV": -2.94, "lower_mark_eV": -4.1, "upper_mark_eV": -1.9}}, "states_at_the_fermi_level_per_eV_per_atom": 0.24, "mean_states_per_eV_per_atom_in_ranges_from_the_fermi_level": {"−1.5 to 0 eV": 0.42, "−0.3 to 0 eV": 0.31, "0 to 0.3 eV": 0.26, "0 to 1.5 eV": 0.67}, "shares_at_the_fermi_level_percent": {"Np 5f": 59, "Sr 4d": 13, "Np 6d": 11, "N 2p": 8, "Pa 5f": 4, "Pa 6d": 1, "the rest": 2}, "states_at_the_fermi_level_per_eV_per_atom_of_its_element": {"Sr 4d": 0.13, "Pa 6d": 0.053, "Pa 5f": 0.16, "Np 6d": 0.14, "Np 5f": 0.77, "N 2p": 0.041}}, "structure": {"cell": {"a": 7.174, "c": 18.037}, "sites": [["Sr", "3a", 0, 0, 0], ["Sr", "9e", 0.5, 0, 0], ["Pa", "3b", 0, 0, 0.5], ["Np", "9d", 0.5, 0, 0.5], ["N", "6c", 0, 0, 0.2327], ["N", "18h", 0.1619, 0.8381, 0.5686]], "relaxed_in": "r²SCAN", "starting_structure": "a calculated one from the Alexandria database"}, "ground_state": {"method": "r²SCAN", "program": "our DFT code", "energy_above_hull_meV_per_atom": 5, "magnetic_order": "ferromagnetic"}, "notes_on_the_results": {"notes": ["Within 1.5 eV of the Fermi level the density of states, per eV and atom and averaged over about 0.1 eV, is highest (1.52) at +1.15 eV. Unaveraged, it is under 0.002, as in a gap or a very light band, from about −1.48 to −1.13 eV.", "The remaining notes are on the crystal's structure and ground state.", "Spin–orbit coupling takes the ground state's density of states at the Fermi level from 0.24 to 0.32 per eV per atom."]}, "run_times": {"this_property": ["Our DFT code, r²SCAN single point with density of states, 2 runs (16 atoms, 6×6×6 k-mesh, 11×11×11 k-mesh for the density of states, spin-polarised): 59 s to 2.7 min each on 16 vCPUs.", "Of these, the runs added for the analysis of the shells (methods run: r²SCAN) used 43 vCPU-minutes.", "Of these, the runs added for the analysis of the Fermi level (methods run: r²SCAN) used 16 vCPU-minutes.", "A calculation may also rest on runs that weren't added for it."]}}